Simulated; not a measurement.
{"material": "amorphous Al₅₆B₄₄ oxynitride with 31% N", "family": "silicate glasses and oxynitrides", "design": {"base": "Al", "second": "B", "second_percent": 44, "third": null, "third_percent": 0, "fourth": null, "fourth_percent": 0, "nitrogen": 31}, "nominal_atomic_percent": {"Al": 24.36, "B": 19.14, "N": 17.51, "O": 38.98}, "method": "One cell of this glass, which learned potentials quenched from the melt and DFT then relaxed. One cell's values scatter about the glass's. Springs kept the hot anions from pairing. So fast a quench leaves more disorder than a real glass has, and the composition may really crystallise or unmix. VASP then calculated the cells in r²SCAN+rVV10 at one k-point, without spin. A cell counts as relaxed if no force is over 0.15 eV/Å. A learned potential proposes how the ions follow a strain or a field, and directions in which it slides are pinned. That can leave one cell's modulus a fifth too high. The moduli are Voigt's averages, an upper bound. Neighbours are counted within 1.32 times the cation's usual distance to its three nearest anions, and their means are over the cations. The mean bond length averages each kind of bond's median. The formation energy is from the elements' crystals and molecules, whose runs had their own cutoff and k-meshes, with no correction. The electrons' responses are plain r²SCAN's. The spectrum is of independent electrons on a finer mesh, with the empty bands raised by HSE06's shift. Tauc's line is fitted where α is 30,000 to 200,000 per cm, and no gap is given where it ends well below the cells' lowest transitions. The index is at 633 nm, from ε∞ in a finite field, with that spectrum's dispersion.", "check_against_measurements": {"summary": "Against measurements on dense films and bulk glasses of oxides and oxynitrides, this method's mean error, and its root-mean-square error in a change, were: density 1% low and 5% (45 cases); Young's modulus 18% low and 21% (29 cases); index 1% high and 3% (34 cases); dielectric constant κ 3% low and 37% (76 cases); Tauc gap 13% low and 23% (31 cases, and 1 with no value). Over amorphous materials of all sorts, they were 1% high and 2% for 50 bond lengths, and 1% high and 13% for 53 coordination numbers. No formation energy or thermal conductivity was compared.", "properties": {"density": {"bar": "met", "least_change_taken_as_resolved": "12%"}, "Young's modulus": {"bar": "missed, with an error in a change of 21% (23% among films), against a bar of 11% and 64% for predicting no change", "least_change_taken_as_resolved": "26%"}, "refractive index": {"bar": "missed, with an error in a change of 4.1% among films, against a bar of 3.5% and 19% for predicting no change", "least_change_taken_as_resolved": "7%"}, "dielectric constant κ": {"bar": "missed, with an error in a change of 37% (45% among films), against a bar of 15% and 90% for predicting no change", "least_change_taken_as_resolved": "57%"}, "Tauc gap": {"bar": "missed, with an error in a change of 23%, against a bar of 9% and 39% for predicting no change", "least_change_taken_as_resolved": "26%"}, "mean bond length": {"bar": "missed, with an error in a change of 2.7% among films, against a bar of 2% and 22% for predicting no change", "least_change_taken_as_resolved": "4%"}, "mean coordination number": {"bar": "missed, with an error in a change of 13% (15% among films), against a bar of 10% and 69% for predicting no change", "least_change_taken_as_resolved": "17%"}}}, "caution": "Some of these results are doubtful; see the notes after them.", "atoms_in_the_cell": {"Al": 25, "B": 19, "N": 18, "O": 39}, "density_g_per_cm3": 2.654, "youngs_modulus_gpa": 127.311, "mean_coordination": 3.705, "mean_bond_length_angstrom": 1.689, "formation_energy_ev_per_atom": -2.297, "static_dielectric_constant": 6.708, "refractive_index": 1.728, "tauc_gap_ev": 5.508, "bulk_modulus_gpa": 100.988, "shear_modulus_gpa": 49.349, "electronic_dielectric_constant": 2.927, "hse06_gap_between_levels_at_gamma_ev": 4.377, "failures": [], "structure_from_the_learned_potential": {"cubic_cell_side_angstrom": 10.316, "positions_angstrom": {"Al": [[4.22, 4.296, 6.663], [4.912, 1.329, 4.698], [6.003, 3.84, 4.243], [6.658, 8.991, 8.86], [2.567, 0.692, 2.79], [3.355, 7.42, 6.575], [1.457, 0.572, 8.621], [1.785, 8.183, 3.004], [5.575, 3.448, 9.027], [3.926, 6.177, 3.009], [6.776, 7.715, 3.44], [2.159, 3.605, 8.811], [0.132, 5.55, 0.335], [1.016, 5.264, 3.411], [8.326, 3.34, 0.517], [8.574, 5.254, 5.207], [3.242, 3.498, 4.146], [8.668, 2.13, 4.746], [1.233, 5.161, 6.297], [4.035, 8.917, 9.156], [9.143, 10.133, 8.597], [8.576, 6.149, 8.908], [8.472, 9.677, 5.977], [1.027, 7.803, 8.155], [0.262, 8.443, 0.28]], "B": [[6.773, 9.958, 4.505], [0.319, 1.38, 6.433], [2.411, 4.537, 1.453], [10.182, 1.899, 2.352], [8.234, 2.284, 8.489], [8.08, 9.039, 1.057], [5.594, 0.836, 0.156], [2.844, 1.071, 0.043], [7.162, 3.375, 6.608], [6.179, 10.028, 2.308], [0.978, 2.888, 0.372], [3.93, 6.38, 0.344], [5.856, 6.398, 9.556], [0.552, 7.888, 5.521], [6.404, 2.175, 2.13], [8.949, 7.078, 6.644], [4.367, 8.945, 4.053], [8.952, 6.093, 2.801], [4.827, 9.551, 6.458]], "N": [[1.755, 1.985, 9.884], [1.433, 7.076, 6.373], [3.401, 5.592, 1.261], [7.924, 6.234, 3.657], [6.204, 0.92, 1.467], [8.477, 5.904, 7.024], [7.553, 3.725, 5.224], [10.246, 6.914, 9.447], [5.494, 10.038, 3.693], [6.965, 8.887, 1.993], [9.544, 8.132, 6.135], [7.706, 0.606, 4.852], [1.509, 4.256, 0.279], [4.127, 8.742, 5.511], [2.125, 3.98, 2.729], [4.671, 7.198, 9.921], [10.07, 5.8, 2.149], [0.453, 9.434, 9.013]], "O": [[7.003, 7.129, 9.158], [3.04, 0.12, 9.346], [8.058, 2.485, 7.154], [7.047, 3.281, 1.666], [2.784, 8.055, 8.237], [6.092, 3.82, 7.296], [1.639, 8.239, 1.292], [3.127, 9.337, 3.265], [7.777, 9.522, 7.626], [3.325, 0.959, 1.26], [0.027, 5.107, 4.911], [0.869, 1.045, 2.533], [7.406, 2.898, 9.374], [4.765, 3.109, 5.355], [7.11, 8.652, 4.933], [5.932, 2.303, 3.414], [3.828, 3.707, 8.328], [2.596, 4.284, 5.599], [4.946, 7.561, 3.406], [2.294, 6.565, 3.56], [1.039, 4.478, 7.858], [5.44, 9.841, 9.949], [9.156, 2.306, 3.071], [9.215, 1.529, 9.004], [1.477, 1.491, 7.166], [10.26, 2.238, 5.477], [5.917, 5.072, 9.692], [5.164, 8.931, 7.722], [9.305, 8.665, 1.453], [5.137, 0.536, 6.263], [0.682, 8.453, 4.318], [4.704, 4.762, 3.584], [5.15, 1.915, 9.793], [7.994, 9.493, 10.038], [8.882, 4.846, 10.116], [10.064, 2.615, 1.007], [9.809, 0.302, 6.763], [3.291, 1.702, 4.002], [4.317, 6.004, 6.67]]}}, "structure_relaxed_by_dft": {"cubic_cell_side_angstrom": 10.318, "positions_angstrom": {"Al": [[4.222, 4.297, 6.667], [4.898, 1.331, 4.701], [5.995, 3.834, 4.248], [6.667, 8.997, 8.853], [2.558, 0.692, 2.796], [3.358, 7.414, 6.561], [1.474, 0.56, 8.633], [1.784, 8.182, 3.004], [5.569, 3.458, 9.036], [3.93, 6.176, 3.019], [6.778, 7.718, 3.445], [2.151, 3.604, 8.811], [0.132, 5.543, 0.336], [1.019, 5.256, 3.414], [8.324, 3.338, 0.518], [8.569, 5.266, 5.2], [3.235, 3.497, 4.153], [8.679, 2.144, 4.763], [1.222, 5.153, 6.302], [4.044, 8.918, 9.152], [9.151, 10.133, 8.591], [8.58, 6.139, 8.904], [8.475, 9.673, 5.965], [1.041, 7.795, 8.159], [0.254, 8.43, 0.275]], "B": [[6.781, 9.98, 4.494], [0.335, 1.378, 6.44], [2.427, 4.532, 1.453], [10.188, 1.919, 2.363], [8.232, 2.279, 8.492], [8.069, 9.032, 1.053], [5.6, 0.845, 0.15], [2.856, 1.079, 0.051], [7.161, 3.391, 6.615], [6.166, 10.035, 2.298], [0.984, 2.888, 0.382], [3.939, 6.382, 0.345], [5.86, 6.405, 9.558], [0.553, 7.887, 5.524], [6.398, 2.177, 2.133], [8.945, 7.086, 6.65], [4.367, 8.953, 4.054], [8.957, 6.106, 2.79], [4.832, 9.544, 6.456]], "N": [[1.76, 1.982, 9.895], [1.429, 7.068, 6.378], [3.433, 5.586, 1.273], [7.927, 6.239, 3.651], [6.204, 0.925, 1.462], [8.481, 5.904, 7.022], [7.548, 3.735, 5.23], [10.257, 6.906, 9.442], [5.49, 10.051, 3.693], [6.952, 8.891, 1.987], [9.539, 8.132, 6.122], [7.724, 0.618, 4.842], [1.52, 4.26, 0.273], [4.121, 8.743, 5.509], [2.123, 3.97, 2.723], [4.673, 7.208, 9.918], [10.082, 5.798, 2.147], [0.458, 9.426, 9.013]], "O": [[7.016, 7.137, 9.168], [3.047, 0.104, 9.366], [8.053, 2.488, 7.156], [7.051, 3.282, 1.677], [2.796, 8.06, 8.217], [6.086, 3.828, 7.307], [1.632, 8.228, 1.29], [3.123, 9.341, 3.262], [7.783, 9.533, 7.618], [3.325, 0.98, 1.276], [0.025, 5.112, 4.912], [0.859, 1.038, 2.518], [7.396, 2.891, 9.381], [4.758, 3.103, 5.37], [7.121, 8.666, 4.925], [5.918, 2.296, 3.421], [3.82, 3.718, 8.332], [2.596, 4.29, 5.606], [4.949, 7.566, 3.402], [2.293, 6.562, 3.558], [1.015, 4.453, 7.854], [5.453, 9.855, 9.936], [9.183, 2.354, 3.099], [9.216, 1.526, 9.009], [1.504, 1.474, 7.169], [10.269, 2.256, 5.503], [5.918, 5.077, 9.705], [5.178, 8.921, 7.717], [9.288, 8.625, 1.445], [5.149, 0.531, 6.258], [0.699, 8.471, 4.326], [4.692, 4.756, 3.601], [5.13, 1.93, 9.804], [7.998, 9.509, 10.036], [8.877, 4.844, 10.124], [10.058, 2.625, 1.005], [9.82, 0.297, 6.763], [3.275, 1.7, 4.015], [4.334, 6.007, 6.663]]}}, "notes_on_the_results": {"known_limit": "Over the 6 cells of amorphous Al₅₆B₄₄ oxynitride with 31% N, 6 of the 115 B atoms have only two neighbours. The learned potential's fast quench often leaves such atoms, so boron's coordination here, and the properties that depend on it, needn't be a real glass's."}, "run_times": ["melt and quench on the learned potential PET-MAD-S 1.6 (with VASP's single points, to correct its pressure), 6 runs (99 to 101 atoms): 5,731 to 6,904 s each on 4 vCPUs (AMD EPYC).", "r²SCAN+rVV10 relaxation in VASP, 6 runs (99 to 101 atoms): 229 to 369 s each on 16 vCPUs (AMD EPYC, Intel Xeon).", "r²SCAN response to a field in VASP, 4 runs (99 to 101 atoms): 457 to 1,002 s each on 16 vCPUs (AMD EPYC, Intel Xeon).", "r²SCAN+rVV10 force constants in VASP, 4 runs (99 to 101 atoms): 305 to 664 s each on 16 vCPUs (AMD EPYC).", "r²SCAN+rVV10 elastic constants in VASP, 5 runs (99 to 101 atoms): 532 to 1,646 s each on 16 vCPUs (AMD EPYC, Intel Xeon).", "HSE06 levels in VASP, 4 runs (99 to 101 atoms): 81 to 107 s each on 16 vCPUs (AMD EPYC, Intel Xeon).", "r²SCAN optical spectrum in VASP, 4 runs (99 to 101 atoms): 348 to 437 s each on 16 vCPUs (AMD EPYC, Intel Xeon).", "r²SCAN+rVV10 elastic constants in VASP, with no result: 955 s on 16 vCPUs (AMD EPYC)."]}